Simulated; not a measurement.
{"formula": "BaMg5Si2", "space_group": "Immm", "property": "electric field gradients and quadrupole couplings", "method": {"name": "r²SCAN", "program": "dft", "known_error": "In our tests on 74 crystals, 83 quadrupole couplings of various elements lay typically 10% from the measured ones, and within 25% four times in five, though small ones can be far off."}, "notes": ["The gradients are for atoms at rest. Vzz is the tensor's principal value of largest size. A coupling is the size of eQVzz/h, for the isotope's tabulated quadrupole moment Q (Stone, IAEA, INDC(NDS)-0833, 2021). A site's number counts its element's sites in the structure's order."], "caution": "Some of these results are doubtful; see the notes after them.", "values": {"sites": {"Ba": {"Vzz_1e21_V_per_m2": 6.72, "asymmetry": 0.32, "isotope": "137Ba", "quadrupole_coupling_size_MHz": 38.3, "highest_NQR_line_MHz": 19.5}, "Mg1": {"Vzz_1e21_V_per_m2": -1.66, "asymmetry": 0.17, "Vzz_axis": "along c (towards a neighbouring Si)", "isotope": "25Mg", "quadrupole_coupling_size_MHz": 7.96, "highest_NQR_line_MHz": 2.38}, "Mg2": {"Vzz_1e21_V_per_m2": 0.47, "asymmetry": 0.55, "Vzz_axis": "along a", "isotope": "25Mg", "quadrupole_coupling_size_MHz": 2.26, "highest_NQR_line_MHz": 0.644}, "Si": {"Vzz_1e21_V_per_m2": 0.77, "asymmetry": 0.97}}}, "structure": {"cell": {"a": 4.369, "b": 8.048, "c": 10.861}, "sites": [["Ba", "2a", 0, 0, 0], ["Mg", "2d", 0.5, 0, 0.5], ["Mg", "8l", 0, 0.1839, 0.3476], ["Si", "4j", 0.5, 0, 0.2501]], "relaxed_in": "r²SCAN", "starting_structure": "a calculated one from the Alexandria database"}, "ground_state": {"method": "r²SCAN", "program": "dft", "energy_above_hull_meV_per_atom": 20, "magnetic_order": "none"}, "notes_on_the_results": {"notes": ["At Ba and Si, a coarser mesh of k-points may change the gradient by up to a quarter, or by 0.04 × 10²¹ V/m² where it is small.", "Where the asymmetry is near 1, Vzz's sign and axis say little."]}, "run_times": {"this_property": ["r²SCAN single point with electric field gradients, 2 runs (8 atoms): 8 s (1,080 k-points) and 19 s (2,160 k-points) on 16 vCPUs (AMD EPYC)."]}}